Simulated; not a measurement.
{"series": "Films of ZrIr (space group Cmcm) with diffuse faces", "what_changes": "the face and the current's direction", "about": "These values are gathered from the members' own records, and the series may have further members that aren't given here. A pair of members is compared in the methods that have both. The methods disagree on it if two put it in opposite orders, each by more than any stated margin, and it's otherwise too close to tell if one is within that margin. Signs are counted likewise. A percentage is null where the mean size is within the margin. Agreement between methods doesn't show that they're right.", "quantities": [{"quantity": "the resistivity at 10 nm and 295 K, in µΩ cm", "methods_and_checks": ["Plane-wave PAW DFT, on perfect crystals, each at its functional's own 0 K lattice. Each film or square line is a flawless single crystal at 295 K, with the bulk's bands, and with walls that are assumed to scatter every electron diffusely. Grain boundaries, liners, surface states and confinement are left out, so the narrowest widths only show that model's limit. It's solved in the relaxation-time approximation, in which each state takes the transport time of the nearest patch of the Fermi surface in the bulk's full Boltzmann solution for scattering by phonons. A mean is over 192 evenly spread orientations, as for long grains in series. This model passed its lab check on elemental metals' films. With diffuse faces the main method differed from 16 measured rises in resistivity of thin single-crystal films, of 6 elemental metals and nearly all from one laboratory, by 39% on average (12 too low), where our limit for passing is 50%, and gave about half of the one magnet's. It differed from 12 less certain values by a factor of 1.5 on average. An earlier study of this model missed a stricter limit on more films. Lines are unchecked. No compound has a firm check. The indices count a conventional cell whose a, b and c are 3.41, 19.73 and 4.35 Å."], "members": [{"member": "(001), with the current along [100]", "r²SCAN": 9.84, "PBEsol": 10.5, "RPBE": 10.7, "r²SCAN with spin–orbit coupling": 11.1}, {"member": "(001), with the current at right angles to [100]", "r²SCAN": 71.4, "PBEsol": 64.3, "RPBE": 70.5, "r²SCAN with spin–orbit coupling": 89.2}, {"member": "(100), with the current along [001]", "r²SCAN": 24.8, "PBEsol": 24.6, "RPBE": 25.9, "r²SCAN with spin–orbit coupling": 30.5}, {"member": "(100), with the current at right angles to [001]", "r²SCAN": 70.8, "PBEsol": 66.6, "RPBE": 71.5, "r²SCAN with spin–orbit coupling": 87.5}, {"member": "(010), with the current along [100]", "r²SCAN": 8.88, "PBEsol": 9.7, "RPBE": 9.8, "r²SCAN with spin–orbit coupling": 9.94}, {"member": "(010), with the current at right angles to [100]", "r²SCAN": 21.0, "PBEsol": 21.4, "RPBE": 22.4, "r²SCAN with spin–orbit coupling": 25.0}, {"member": "(110), with the current along [001]", "r²SCAN": 24.7, "PBEsol": 24.6, "RPBE": 25.8, "r²SCAN with spin–orbit coupling": 30.4}, {"member": "(110), with the current at right angles to [001]", "r²SCAN": 69.1, "PBEsol": 64.8, "RPBE": 69.6, "r²SCAN with spin–orbit coupling": 85.3}, {"member": "(101), with the current along [10-1]", "r²SCAN": 22.6, "PBEsol": 23.0, "RPBE": 24.0, "r²SCAN with spin–orbit coupling": 26.1}, {"member": "(101), with the current at right angles to [10-1]", "r²SCAN": 70.9, "PBEsol": 66.3, "RPBE": 71.6, "r²SCAN with spin–orbit coupling": 86.4}, {"member": "(011), with the current along [100]", "r²SCAN": 9.8, "PBEsol": 10.5, "RPBE": 10.6, "r²SCAN with spin–orbit coupling": 11.1}, {"member": "(011), with the current at right angles to [100]", "r²SCAN": 68.6, "PBEsol": 62.1, "RPBE": 67.9, "r²SCAN with spin–orbit coupling": 85.4}, {"member": "(111), with the current along [10-1]", "r²SCAN": 22.6, "PBEsol": 22.9, "RPBE": 23.9, "r²SCAN with spin–orbit coupling": 26.1}, {"member": "(111), with the current at right angles to [10-1]", "r²SCAN": 70.0, "PBEsol": 65.3, "RPBE": 70.5, "r²SCAN with spin–orbit coupling": 85.4}], "agreement": {"margin": 0.4, "all methods": {"on_each_member's_sign": {"agree": 14, "disagree": 0}, "on_each_pair's_order": {"agree": 80, "disagree": 4, "too_close_to_tell": 7}}, "PBEsol against r²SCAN": {"on_each_member's_sign": {"agree": 14, "disagree": 0}, "on_each_pair's_order": {"agree": 83, "disagree": 4, "too_close_to_tell": 4}, "mean_difference": -2.03, "mean_absolute_difference_as_percent_of_the_mean_size": 6.2, "mean_absolute_difference_in_changes_between_members_as_percent_of_their_mean_size": 11.0}, "RPBE against r²SCAN": {"on_each_member's_sign": {"agree": 14, "disagree": 0}, "on_each_pair's_order": {"agree": 84, "disagree": 2, "too_close_to_tell": 5}, "mean_difference": 0.691, "mean_absolute_difference_as_percent_of_the_mean_size": 2.3, "mean_absolute_difference_in_changes_between_members_as_percent_of_their_mean_size": 2.4}, "r²SCAN with spin–orbit coupling against r²SCAN": {"on_each_member's_sign": {"agree": 14, "disagree": 0}, "on_each_pair's_order": {"agree": 84, "disagree": 0, "too_close_to_tell": 7}, "mean_difference": 8.89, "mean_absolute_difference_as_percent_of_the_mean_size": 22.0, "mean_absolute_difference_in_changes_between_members_as_percent_of_their_mean_size": 25.9}}}]}